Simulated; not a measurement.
{"series": "Core levels after a step on hydroxylated monoclinic HfO₂(-111), with 2.3 terminal OH and 2.3 bridging OH per nm²: first HfL₄ binds at O–H and loses L as HL; and in this step the grafted group loses L as HL to another O–H", "what_changes": "the ligand L", "about": "These values are gathered from the members' own records, and the series may have further members that aren't given here. A pair of members is compared in the methods that have both. The methods disagree on it if two put it in opposite orders, each by more than any stated margin, and it's otherwise too close to tell if one is within that margin. Signs are counted likewise. A percentage is null where the mean size is within the margin. Agreement between methods doesn't show that they're right.", "quantities": [{"quantity": "Hf 4f7/2 binding energy from the clean face's vacuum level, in eV", "methods_and_checks": ["Plane-wave PAW DFT in VASP 6.6.1, as the difference of total energies with and without a core hole, corrected on a surface for the hole's periodic images. Each functional takes the same structure, which r²SCAN+rVV10 in our DFT code relaxed, mostly from a learned potential's proposal. Each element's binding energies are tied to one measured line, so the functionals' agreement on their size shows little, and it's their changes between members that test them. The runs have a frozen core, and on our test molecules r²SCAN's 2p shifts of Al, Si, P and S were on average 6 to 7% larger than all-electron PySCF's, by up to 0.6 eV, and some metals' were off by as large a share or more. A small shift whose initial- and final-state parts nearly cancel can be off by a larger one. A member with unlike atoms of an element gives the sort that its note names. Unless the quantity names an element, that atom can be of another element from one member to the next, as the one that binds comes first. Outside metals each face has its own zero, its vacuum level, so a change of binding energy between faces includes that of their potentials, and spectra wouldn't show it as it stands. Members can differ in their site and coverage, and their own records have the known errors."], "members": [{"member": "Br", "note": "4f7/2 of Hf in Br2Hf, bonded to 2 Br, and to 3 O of the surface; its own record has a doubt; its sort is unchecked against measurements", "r²SCAN": 21.24, "HSE06": 21.23, "PBEsol": 20.89}, {"member": "Cl", "note": "4f7/2 of Hf in Cl2Hf, bonded to 2 Cl, and to 3 O of the surface; its sort is unchecked against measurements", "r²SCAN": 21.34, "HSE06": 21.34, "PBEsol": 20.99}, {"member": "I", "note": "4f7/2 of Hf in HfI2, bonded to 2 I, and to 3 O of the surface; its sort is unchecked against measurements", "r²SCAN": 21.07, "HSE06": 21.07, "PBEsol": 20.74}, {"member": "NEtMe", "note": "4f7/2 of Hf in C6H16HfN2, bonded to 2 N, and to 3 O of the surface; its sort is unchecked against measurements", "r²SCAN": 20.57, "HSE06": 20.55, "PBEsol": 20.26}, {"member": "NEt₂", "note": "4f7/2 of Hf in C8H20HfN2, bonded to 2 N, and to 4 O of the surface; its sort is unchecked against measurements", "r²SCAN": 20.34, "HSE06": 20.31, "PBEsol": 20.05}, {"member": "NMe₂", "note": "4f7/2 of Hf in C4H12HfN2, bonded to 2 N, and to 3 O of the surface; its sort is unchecked against measurements", "r²SCAN": 20.48, "HSE06": 20.47, "PBEsol": 20.18}, {"member": "OMe", "note": "4f7/2 of Hf in C2H6HfO2, bonded to 2 O, and to 3 O of the surface; its sort is unchecked against measurements", "r²SCAN": 21.09, "HSE06": 21.09, "PBEsol": 20.75}, {"member": "OtBu", "note": "4f7/2 of Hf in C8H18HfO2, bonded to 2 O, and to 3 O of the surface; its own record has a doubt; its sort is unchecked against measurements", "r²SCAN": 21.0, "HSE06": 21.0, "PBEsol": 20.66}], "agreement": {"margin": 0.1, "all methods": {"on_each_member's_sign": {"agree": 8, "disagree": 0}, "on_each_pair's_order": {"agree": 23, "disagree": 0, "too_close_to_tell": 5}}, "HSE06 against r²SCAN": {"on_each_member's_sign": {"agree": 8, "disagree": 0}, "on_each_pair's_order": {"agree": 23, "disagree": 0, "too_close_to_tell": 5}, "mean_difference": -0.00875, "mean_absolute_difference_as_percent_of_the_mean_size": 0.0, "mean_absolute_difference_in_changes_between_members_as_percent_of_their_mean_size": 2.8}, "PBEsol against r²SCAN": {"on_each_member's_sign": {"agree": 8, "disagree": 0}, "on_each_pair's_order": {"agree": 23, "disagree": 0, "too_close_to_tell": 5}, "mean_difference": -0.326, "mean_absolute_difference_as_percent_of_the_mean_size": 1.6, "mean_absolute_difference_in_changes_between_members_as_percent_of_their_mean_size": 6.2}}}, {"quantity": "shift from the substrate's own line, of a surface atom that the species has changed, in eV", "methods_and_checks": ["Plane-wave PAW DFT in VASP 6.6.1, as the difference of total energies with and without a core hole, corrected on a surface for the hole's periodic images. Each functional takes the same structure, which r²SCAN+rVV10 in our DFT code relaxed, mostly from a learned potential's proposal. Each element's binding energies are tied to one measured line, so the functionals' agreement on their size shows little, and it's their changes between members that test them. The runs have a frozen core, and on our test molecules r²SCAN's 2p shifts of Al, Si, P and S were on average 6 to 7% larger than all-electron PySCF's, by up to 0.6 eV, and some metals' were off by as large a share or more. A small shift whose initial- and final-state parts nearly cancel can be off by a larger one. A member with unlike atoms of an element gives the sort that its note names. Unless the quantity names an element, that atom can be of another element from one member to the next, as the one that binds comes first. Outside metals each face has its own zero, its vacuum level, so a change of binding energy between faces includes that of their potentials, and spectra wouldn't show it as it stands. Members can differ in their site and coverage, and their own records have the known errors."], "members": [{"member": "Br", "note": "4f7/2 of surface Hf bonded to 6 O, and to Br of the species; its own record has a doubt; its sort is unchecked against measurements", "r²SCAN": 0.09, "HSE06": 0.1, "PBEsol": 0.06}, {"member": "Cl", "note": "4f7/2 of surface Hf bonded to 6 O, and to Cl of the species; its sort is unchecked against measurements", "r²SCAN": 0.13, "HSE06": 0.14, "PBEsol": 0.1}, {"member": "I", "note": "4f7/2 of surface Hf bonded to 6 O, and to I of the species; its sort is unchecked against measurements", "r²SCAN": 0.05, "HSE06": 0.07, "PBEsol": 0.03}, {"member": "NEtMe", "note": "4f7/2 of surface Hf bonded to 6 O, and to N of the species; its sort is unchecked against measurements", "r²SCAN": 0.01, "HSE06": 0.05, "PBEsol": -0.01}, {"member": "NEt₂", "note": "1s of surface O bonded to Hf, and to Hf of the species; its sort is unchecked against measurements", "r²SCAN": -1.16, "HSE06": -1.2, "PBEsol": -1.13}, {"member": "NMe₂", "note": "1s of surface O bonded to Hf, and to Hf of the species; its sort is unchecked against measurements", "r²SCAN": -0.99, "HSE06": -1.02, "PBEsol": -0.98}, {"member": "OMe", "note": "4f7/2 of surface Hf bonded to 6 O, and to O of the species; its sort is unchecked against measurements", "r²SCAN": 0.07, "HSE06": 0.1, "PBEsol": 0.05}, {"member": "OtBu", "note": "4f7/2 of surface Hf bonded to 6 O, and to O of the species; its own record has a doubt; its sort is unchecked against measurements", "r²SCAN": 0.26, "HSE06": 0.31, "PBEsol": 0.23}], "agreement": {"margin": 0.1, "all methods": {"on_each_member's_sign": {"agree": 3, "disagree": 0, "too_close_to_tell": 5}, "on_each_pair's_order": {"agree": 18, "disagree": 0, "too_close_to_tell": 10}}, "HSE06 against r²SCAN": {"on_each_member's_sign": {"agree": 4, "disagree": 0, "too_close_to_tell": 4}, "on_each_pair's_order": {"agree": 18, "disagree": 0, "too_close_to_tell": 10}, "mean_difference": 0.0112, "mean_absolute_difference_as_percent_of_the_mean_size": 8.3, "mean_absolute_difference_in_changes_between_members_as_percent_of_their_mean_size": 6.6}, "PBEsol against r²SCAN": {"on_each_member's_sign": {"agree": 3, "disagree": 0, "too_close_to_tell": 5}, "on_each_pair's_order": {"agree": 19, "disagree": 0, "too_close_to_tell": 9}, "mean_difference": -0.0137, "mean_absolute_difference_as_percent_of_the_mean_size": 6.9, "mean_absolute_difference_in_changes_between_members_as_percent_of_their_mean_size": 4.1}}}, {"quantity": "N 1s binding energy from the clean face's vacuum level, in eV", "methods_and_checks": ["Plane-wave PAW DFT in VASP 6.6.1, as the difference of total energies with and without a core hole, corrected on a surface for the hole's periodic images. Each functional takes the same structure, which r²SCAN+rVV10 in our DFT code relaxed, mostly from a learned potential's proposal. Each element's binding energies are tied to one measured line, so the functionals' agreement on their size shows little, and it's their changes between members that test them. The runs have a frozen core, and on our test molecules r²SCAN's 2p shifts of Al, Si, P and S were on average 6 to 7% larger than all-electron PySCF's, by up to 0.6 eV, and some metals' were off by as large a share or more. A small shift whose initial- and final-state parts nearly cancel can be off by a larger one. A member with unlike atoms of an element gives the sort that its note names. Unless the quantity names an element, that atom can be of another element from one member to the next, as the one that binds comes first. Outside metals each face has its own zero, its vacuum level, so a change of binding energy between faces includes that of their potentials, and spectra wouldn't show it as it stands. Members can differ in their site and coverage, and their own records have the known errors."], "members": [{"member": "NEtMe", "note": "1s of N in C6H16HfN2, bonded to 2 C and Hf, and to Hf of the surface; its sort is unchecked against measurements", "r²SCAN": 402.52, "HSE06": 402.63, "PBEsol": 402.69}, {"member": "NEt₂", "note": "1s of N in C8H20HfN2, bonded to 2 C and Hf, and to Hf of the surface; its sort is unchecked against measurements", "r²SCAN": 402.68, "HSE06": 402.79, "PBEsol": 402.85}, {"member": "NMe₂", "note": "1s of N in C4H12HfN2, bonded to 2 C and Hf, and to Hf of the surface; its sort is unchecked against measurements", "r²SCAN": 402.78, "HSE06": 402.89, "PBEsol": 402.94}], "agreement": {"margin": 0.1, "all methods": {"on_each_member's_sign": {"agree": 3, "disagree": 0}, "on_each_pair's_order": {"agree": 2, "disagree": 0, "too_close_to_tell": 1}}, "HSE06 against r²SCAN": {"on_each_member's_sign": {"agree": 3, "disagree": 0}, "on_each_pair's_order": {"agree": 2, "disagree": 0, "too_close_to_tell": 1}, "mean_difference": 0.11, "mean_absolute_difference_as_percent_of_the_mean_size": 0.0, "mean_absolute_difference_in_changes_between_members_as_percent_of_their_mean_size": 0.0}, "PBEsol against r²SCAN": {"on_each_member's_sign": {"agree": 3, "disagree": 0}, "on_each_pair's_order": {"agree": 2, "disagree": 0, "too_close_to_tell": 1}, "mean_difference": 0.167, "mean_absolute_difference_as_percent_of_the_mean_size": 0.0, "mean_absolute_difference_in_changes_between_members_as_percent_of_their_mean_size": 3.8}}}, {"quantity": "C 1s binding energy from the clean face's vacuum level, in eV", "methods_and_checks": ["Plane-wave PAW DFT in VASP 6.6.1, as the difference of total energies with and without a core hole, corrected on a surface for the hole's periodic images. Each functional takes the same structure, which r²SCAN+rVV10 in our DFT code relaxed, mostly from a learned potential's proposal. Each element's binding energies are tied to one measured line, so the functionals' agreement on their size shows little, and it's their changes between members that test them. The runs have a frozen core, and on our test molecules r²SCAN's 2p shifts of Al, Si, P and S were on average 6 to 7% larger than all-electron PySCF's, by up to 0.6 eV, and some metals' were off by as large a share or more. A small shift whose initial- and final-state parts nearly cancel can be off by a larger one. A member with unlike atoms of an element gives the sort that its note names. Unless the quantity names an element, that atom can be of another element from one member to the next, as the one that binds comes first. Outside metals each face has its own zero, its vacuum level, so a change of binding energy between faces includes that of their potentials, and spectra wouldn't show it as it stands. Members can differ in their site and coverage, and their own records have the known errors."], "members": [{"member": "NEtMe", "note": "1s of C in C6H16HfN2, bonded to 3 H and N; the mean of 1 at 289.78 and 1 at 290.59 in r²SCAN; its sort is unchecked against measurements", "r²SCAN": 290.19, "HSE06": 290.22, "PBEsol": 290.15}, {"member": "NEt₂", "note": "1s of C in C8H20HfN2, bonded to 2 H, N and C; its sort is unchecked against measurements", "r²SCAN": 290.11, "HSE06": 290.15, "PBEsol": 290.1}, {"member": "NMe₂", "note": "1s of C in C4H12HfN2, bonded to 3 H and N; its sort is unchecked against measurements", "r²SCAN": 290.34, "HSE06": 290.39, "PBEsol": 290.27}, {"member": "OMe", "note": "1s of C in C2H6HfO2, bonded to 3 H and O; the mean of 1 at 290.89 and 1 at 291.82 in r²SCAN; its sort is unchecked against measurements", "r²SCAN": 291.35, "HSE06": 291.38, "PBEsol": 291.27}, {"member": "OtBu", "note": "1s of C in C8H18HfO2, bonded to O and 3 C; its own record has a doubt; its sort is unchecked against measurements", "r²SCAN": 291.35, "HSE06": 291.45, "PBEsol": 291.38}], "agreement": {"margin": 0.1, "all methods": {"on_each_member's_sign": {"agree": 5, "disagree": 0}, "on_each_pair's_order": {"agree": 8, "disagree": 0, "too_close_to_tell": 2}}, "HSE06 against r²SCAN": {"on_each_member's_sign": {"agree": 5, "disagree": 0}, "on_each_pair's_order": {"agree": 8, "disagree": 0, "too_close_to_tell": 2}, "mean_difference": 0.05, "mean_absolute_difference_as_percent_of_the_mean_size": 0.0, "mean_absolute_difference_in_changes_between_members_as_percent_of_their_mean_size": 4.4}, "PBEsol against r²SCAN": {"on_each_member's_sign": {"agree": 5, "disagree": 0}, "on_each_pair's_order": {"agree": 8, "disagree": 0, "too_close_to_tell": 2}, "mean_difference": -0.034, "mean_absolute_difference_as_percent_of_the_mean_size": 0.0, "mean_absolute_difference_in_changes_between_members_as_percent_of_their_mean_size": 7.7}}}, {"quantity": "O 1s binding energy from the clean face's vacuum level, in eV", "methods_and_checks": ["Plane-wave PAW DFT in VASP 6.6.1, as the difference of total energies with and without a core hole, corrected on a surface for the hole's periodic images. Each functional takes the same structure, which r²SCAN+rVV10 in our DFT code relaxed, mostly from a learned potential's proposal. Each element's binding energies are tied to one measured line, so the functionals' agreement on their size shows little, and it's their changes between members that test them. The runs have a frozen core, and on our test molecules r²SCAN's 2p shifts of Al, Si, P and S were on average 6 to 7% larger than all-electron PySCF's, by up to 0.6 eV, and some metals' were off by as large a share or more. A small shift whose initial- and final-state parts nearly cancel can be off by a larger one. A member with unlike atoms of an element gives the sort that its note names. Unless the quantity names an element, that atom can be of another element from one member to the next, as the one that binds comes first. Outside metals each face has its own zero, its vacuum level, so a change of binding energy between faces includes that of their potentials, and spectra wouldn't show it as it stands. Members can differ in their site and coverage, and their own records have the known errors."], "members": [{"member": "OMe", "note": "1s of O in C2H6HfO2, bonded to C and Hf, and to Hf of the surface; its sort is unchecked against measurements", "r²SCAN": 536.42, "HSE06": 536.43, "PBEsol": 536.53}, {"member": "OtBu", "note": "1s of O in C8H18HfO2, bonded to C and Hf, and to Hf of the surface; its own record has a doubt; its sort is unchecked against measurements", "r²SCAN": 535.95, "HSE06": 535.97, "PBEsol": 536.05}], "agreement": {"margin": 0.1, "all methods": {"on_each_member's_sign": {"agree": 2, "disagree": 0}, "on_each_pair's_order": {"agree": 1, "disagree": 0}}, "HSE06 against r²SCAN": {"on_each_member's_sign": {"agree": 2, "disagree": 0}, "on_each_pair's_order": {"agree": 1, "disagree": 0}, "mean_difference": 0.015, "mean_absolute_difference_as_percent_of_the_mean_size": 0.0, "mean_absolute_difference_in_changes_between_members_as_percent_of_their_mean_size": 2.1}, "PBEsol against r²SCAN": {"on_each_member's_sign": {"agree": 2, "disagree": 0}, "on_each_pair's_order": {"agree": 1, "disagree": 0}, "mean_difference": 0.105, "mean_absolute_difference_as_percent_of_the_mean_size": 0.0, "mean_absolute_difference_in_changes_between_members_as_percent_of_their_mean_size": 2.1}}}]}